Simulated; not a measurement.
{"formula": "CaRh3GaSi", "space_group": "P-6m2", "property": "Bader charges", "method": {"name": "r²SCAN, with Bader's analysis of the density", "program": "our DFT code", "known_error": "In our tests on over 100 crystals, our DFT code's and VASP's mean charges of an element differed by 0.01 e in the median, and by about 0.3 e at most, in perchlorates, where our DFT code's match a calculation with all the electrons."}, "notes": ["A Bader charge is not an oxidation state: in a salt it's usually smaller, and in an alloy it also counts how the atoms share the space.", "Our own script averages the atoms' charges, and gives any maximum of the density on a bond between two like atoms of a non-metal or metalloid to those atoms.", "Electrons between the atoms, as in an electride, count as an atom's unless the density has a maximum there."], "structure": {"cell": {"a": 5.644, "c": 3.615}, "sites": [["Ca", "1a", 0, 0, 0], ["Rh", "3k", 0.5043, 0.4957, 0.5], ["Ga", "1c", "1/3", "2/3", 0], ["Si", "1e", "2/3", "1/3", 0]], "relaxed_in": "r²SCAN", "starting_structure": "a calculated one from the Open Quantum Materials Database"}, "values": {"mean_charges_e": {"Ca": 1.45, "Rh": -0.84, "Ga": 0.37, "Si": 0.7}, "mean_basin_volumes_Å3": {"Ca": 13.7, "Rh": 20.3, "Ga": 13.0, "Si": 12.0}}, "ground_state": {"method": "r²SCAN", "program": "our DFT code", "energy_above_hull_meV_per_atom": 13, "magnetic_order": "none"}, "run_times": {"this_property": ["Our DFT code, r²SCAN single point with Bader charges (6 atoms, 1,134 k-points): 24 s on 4 vCPUs (AMD EPYC)."]}}